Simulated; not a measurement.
{"fragment": "cyclo[CH2CH2CHCHCH]", "formula": "C5H7", "face": "Ir(111)", "about": "Part of a network of reactions for the thermal atomic layer deposition of Ir on itself. The slab was cut from the crystal at rev-vdW-DF2's lattice (a = 3.859 Å), and is 11.1 Å thick, with its lowest 67% of atoms held. In rev-vdW-DF2's tests of this slab with Cl, CO and an adatom, a finer k-mesh than the energies' moved an energy of adsorption by up to 0.02 eV (1.0%), a wider cell (where the site was the same) by 0.05 eV (2.3%), and more held layers by 0.06 eV (2.9%), where the percentages are of those energies' mean size.", "method": "Plane-wave PAW DFT. rev-vdW-DF2 made the structures and vibrations, from starts that learned potentials proposed, and r²SCAN+rVV10, optB88-vdW and RPBE are single points on those structures. optB88-vdW is close kin to rev-vdW-DF2, so their agreement shows little, and RPBE has no dispersion, so it binds large fragments too weakly. A star marks what is adsorbed. Each fragment is alone in its cell on a clean face, where a film that grows is crowded and rough. Energies are electronic, with no zero-point energy unless they say so. The slab is Ir96, with its lowest 64 atoms held, in a cell of 1.03 nm² by 27.5 Å, with a dipole correction. Its k-mesh is 2×2 shifted for structures and 3×3 shifted for energies, which are extrapolated from a Gaussian smearing of 0.2 eV. Each energy had a search for lower electronic states. rev-vdW-DF2's also tested for a magnet, and the other methods have spin only where it found one. Free molecules and solids were relaxed in rev-vdW-DF2 too, in cells and meshes of their own, and each method has one cutoff for them and the slab. Atoms count as bonded within 1.22 times the sum of their covalent radii plus 0.1 Å, and hollows of different stacking aren't told apart. Wavenumbers are with the slab held still, so by the reduced mass the stretch of a bond to one of its atoms is too low, by up to about half where that atom is much the lighter.", "search": "The learned potential PET-MAD relaxed 112 starts, which were made by docking it at random sites. It then tried 96 changes to the lowest. Another learned potential relaxed 144 more starts. DFT relaxed 3 of the proposed structures.", "known_errors": ["Against 9 binding energies of H, O and small molecules on Ru, Rh and Ir, derived from measurements, the mean absolute error was 0.33 eV (29% of the mean size) in rev-vdW-DF2, 0.49 (43%) in r²SCAN+rVV10, 0.33 (29%) in optB88-vdW and 0.29 (25%) in RPBE. In rev-vdW-DF2, all of them were too strong. RPBE's error is mostly that of NH₃ and two alkanes, which it binds too weakly or not at all. In rev-vdW-DF2, 7 differences between them of over 0.2 eV (0.61 on average) were 25% off, and 100% had the right sign. So rev-vdW-DF2 missed our pass mark (0.2 eV and 25%, with differences under 50% off and 85% right in sign). Trends between faces are barely tested. No measured case had a halogen, a precursor or a large ligand, or was on Mo or a compound.", "A random 75 early fragments were searched again, about three times as hard and from another seed. In rev-vdW-DF2 that found a state over 0.1 eV lower (3% of a mean formation energy) in 6 of them, by at most 0.8 eV. The larger ones among them had had about 50 to 65 starts on PET-MAD, where later ones have 112."], "first_starts_that_became_something_else_on_PET-MAD": {"cyclo[CCHCH2CH2CH]* + H*": 6, "cyclo[CCH2CH2CHCH]* + H*": 4}, "formation_energy_eV": {"reaction": "5 CH4(g) → cyclo[CH2CH2CHCHCH]* + 6.5 H2(g)", "rev-vdW-DF2": 3.53, "r²SCAN+rVV10": 3.92, "optB88-vdW": 3.58, "RPBE": 5.45, "range": "1.92 eV, 47% of their mean size (0.39 eV without RPBE)", "signs": "agree"}, "in_rev-vdW-DF2": {"bonded": "C to 1 Ir (×3)", "bonds_to_the_slab_Å": {"C1–Ir(s)": [2.16], "C3–Ir(s)": [2.15], "C11–Ir(s)": [2.14]}, "own_bonds_Å": {"C1–C3": 1.5, "C3–C5": 1.53, "C5–C8": 1.55, "C1–C11": 1.5, "C8–C11": 1.53}, "bader_charge_e": -0.13, "bader_charges_e": {"C1": -0.1, "C3": -0.09, "C5": 0.03, "C8": 0.03, "C11": -0.09}, "work_function_eV": {"clean": 5.75, "with_it": 4.98}, "d_band_centre_of_the_bonded_atoms_when_clean_eV": -2.13, "largest_move_of_a_slab_atom_Å": 0.11, "wavenumbers_cm-1": "62 119 151 201 231 401 441 547 686 701 763 853 878 882 906 930 970 977 1041 1061 1128 1176 1183 1188 1215 1270 1290 1414 1429 2908 2909 2923 2964 2976 2978 2982", "poses_and_their_eV_above_it_on_the_structures_mesh": [["C to 1 Ir (×3)", 0.0], ["C to 1 Ir (×3)", 0.05]], "structure_Å": "C1 0.00 0.00 2.06; H2 -0.78 -0.45 2.70; C3 0.20 1.49 2.17; H4 -0.68 2.05 2.48; C5 1.44 1.72 3.04; H6 1.10 1.97 4.06; H7 2.06 2.57 2.71; C8 2.21 0.38 3.05; H9 3.26 0.47 2.72; H10 2.24 -0.04 4.07; C11 1.39 -0.57 2.16; H12 1.43 -1.62 2.47; Ir(s) -0.80 -0.45 0.11; Ir(s) 0.54 1.94 0.09; Ir(s) 1.95 -0.49 0.10"}, "run_times": ["a search for a fragment's poses with the learned potential PET-MAD (108 atoms): 911 s on 16 vCPUs (AMD EPYC).", "relaxations with a learned potential, and not DFT (108 atoms): 29 s on one shared H100.", "rev-vdW-DF2 relaxation of a slab, 4 runs (96 to 108 atoms): 58 to 276 s each on 16 vCPUs (AMD EPYC).", "rev-vdW-DF2 single point on a slab, with a search for lower electronic states, 3 runs (96 to 108 atoms): 30 to 648 s each on 16 vCPUs (AMD EPYC).", "r²SCAN+rVV10 single point on a slab, with a search for lower electronic states, 2 runs (96 to 108 atoms): 206 to 336 s each on 16 vCPUs (AMD EPYC).", "optB88-vdW single point on a slab, with a search for lower electronic states, 2 runs (96 to 108 atoms): 52 to 120 s each on 16 vCPUs (AMD EPYC).", "RPBE single point on a slab, with a search for lower electronic states, 2 runs (96 to 108 atoms): 39 to 99 s each on 16 vCPUs (AMD EPYC).", "rev-vdW-DF2 force constants of an adsorbate by finite differences in the DFT code, 2 runs (108 atoms): 1,189 to 1,248 s each on 16 vCPUs (AMD EPYC)."]}